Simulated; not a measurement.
{"material": "amorphous Be₂Ga₂O₅ on InP", "family": "amorphous insulators on silicon, germanium and other cubic channels", "design": {"channel": "InP", "host": "Be", "guest": "Ga", "share": 0.5, "nitrogen": 0}, "what": "one cell of amorphous Be₂Ga₂O₅", "formula": "Be30Ga30O75", "method": "Quenched from the melt with the learned potential PET-MAD, which also gave the vibrations, and relaxed with its cell in r²SCAN (our DFT code). The gap with vibrations is from one snapshot, so its difference from the gap at rest is noisy. A gap is at Γ. It passes over one filled level for every 20 anions, and up to as many empty ones that are spread over fewer than ten atoms. The optical permittivity is from r²SCAN in VASP.", "check_against_measurements": {"summary": "This method failed its check, against internal photoemission from one group on 12 channels and photoemission from seven groups on silicon. Between channels, a change in the insulator's conduction edge over the channel's valence edge was 0.68 eV off (root mean square), where 0.5 was allowed and predicting no change gives 0.70. A change of insulator was 0.69 eV off for electrons, against 0.64, and 0.87 for holes, against 0.92. Without silica, both were about twice as far off as predicting no change. Against internal photoemission, the conduction edges of insulators other than silica lay 0.5 eV too low on silicon, on average, and 0.5 eV too high on germanium. Barriers for holes were 0.7 eV too high on average, and Al₂O₃'s and HfO₂'s on silicon 0.9 to 2.3 eV too high. Nine of the alloy channels weren't compared, SiGe among them. The channel's gap, which the barrier for electrons subtracts, is unchecked, as are the density, the permittivity and the bonds.", "properties": {}}, "caveats": ["By our own rule, a cell is partly crystallised if its cations' strongest Bragg peak is over half a perfect crystal's. Glassy ones have 0.15 to 0.4 of it, and some lie between.", "The hybrid's gaps of these glasses can miss those of real films by about 2 eV either way. Silica's is 9.9 eV against a measured 8.9 (Afanas'ev and Stesmans, 2000)."], "quench_ps": 15.0, "partly_crystallised": false, "density_g_cm3": 3.834, "optical_permittivity_zz": 2.948, "gap_ev": {"r2scan": 3.422, "hse06": 4.598, "dielectric_dependent_pbe0": 6.246, "dielectric_dependent_pbe0_with_vibrations": 6.152}, "cations": {"Be": {"anions_around": 3.5, "median_bond_angstrom": 1.593}, "Ga": {"anions_around": 4.267, "median_bond_angstrom": 1.867}}, "largest_force_left_ev_angstrom": 0.034, "structure_from_learned_potential": {"lattice_angstrom": [[11.562, 0.0, 0.0], [0.0, 11.562, 0.0], [0.0, 0.0, 11.562]], "sites_fractional": [["O", 0.5663, 0.3204, 0.1748], ["O", 0.1225, 0.9631, 0.0532], ["O", 0.2206, 0.0139, 0.642], ["Ga", 0.7288, 0.9288, 0.8352], ["O", 0.4014, 0.3433, 0.3871], ["Be", 0.9458, 0.1724, 0.5635], ["Be", 0.1281, 0.0251, 0.5165], ["O", 0.38, 0.3146, 0.9671], ["O", 0.9206, 0.2483, 0.678], ["O", 0.8785, 0.9144, 0.1325], ["O", 0.7928, 0.457, 0.4435], ["Be", 0.8388, 0.2018, 0.9721], ["Be", 0.0508, 0.6994, 0.2935], ["O", 0.0935, 0.1514, 0.8088], ["Be", 0.4233, 0.2966, 0.8307], ["Be", 0.12, 0.8243, 0.8249], ["O", 0.9926, 0.257, 0.4628], ["Be", 0.4573, 0.6396, 0.3298], ["O", 0.8104, 0.32, 0.0299], ["Ga", 0.7677, 0.6174, 0.8164], ["Be", 0.5514, 0.562, 0.6825], ["O", 0.799, 0.1187, 0.5516], ["Ga", 0.5176, 0.4494, 0.4504], ["O", 0.1876, 0.3609, 0.5461], ["O", 0.259, 0.8264, 0.8071], ["Be", 0.3352, 0.858, 0.9104], ["O", 0.7628, 0.667, 0.4544], ["O", 0.0358, 0.0998, 0.2526], ["Ga", 0.2982, 0.1758, 0.9582], ["O", 0.6076, 0.5906, 0.8005], ["O", 0.1569, 0.6398, 0.088], ["O", 0.7931, 0.6688, 0.9924], ["Be", 0.7384, 0.5383, 0.5429], ["O", 0.2988, 0.8297, 0.0398], ["Ga", 0.5121, 0.8716, 0.4875], ["O", 0.0569, 0.9142, 0.757], ["O", 0.3692, 0.1622, 0.814], ["Ga", 0.1477, 0.3127, 0.1589], ["Ga", 0.7075, 0.7851, 0.0619], ["Be", 0.0577, 0.4344, 0.9258], ["Ga", 0.6773, 0.3684, 0.9074], ["Ga", 0.2388, 0.5793, 0.2077], ["Ga", 0.2961, 0.4456, 0.9838], ["O", 0.2529, 0.4359, 0.1386], ["O", 0.6202, 0.3254, 0.4131], ["Be", 0.0541, 0.191, 0.9385], ["Ga", 0.5155, 0.9895, 0.0194], ["O", 0.4049, 0.5674, 0.4331], ["O", 0.3399, 0.3871, 0.752], ["O", 0.1609, 0.616, 0.3344], ["O", 0.755, 0.2002, 0.8638], ["O", 0.5521, 0.7131, 0.043], ["O", 0.4656, 0.0024, 0.4185], ["Be", 0.0102, 0.2494, 0.7721], ["O", 0.3826, 0.5585, 0.9087], ["Ga", 0.3476, 0.6415, 0.559], ["O", 0.6019, 0.4732, 0.0106], ["Be", 0.8481, 0.3499, 0.1676], ["O", 0.382, 0.7976, 0.5537], ["Be", 0.2476, 0.9824, 0.1027], ["Ga", 0.665, 0.6949, 0.3349], ["Ga", 0.5327, 0.5957, 0.9387], ["O", 0.9426, 0.6264, 0.2414], ["O", 0.6043, 0.5153, 0.5703], ["Ga", 0.8798, 0.5832, 0.1022], ["O", 0.2493, 0.9877, 0.248], ["O", 0.5627, 0.2897, 0.8303], ["Be", 0.6152, 0.1632, 0.8727], ["O", 0.1994, 0.6517, 0.6046], ["O", 0.0981, 0.8117, 0.2316], ["O", 0.3791, 0.6561, 0.2176], ["Be", 0.9511, 0.9464, 0.6807], ["Be", 0.1706, 0.1119, 0.305], ["O", 0.7957, 0.4599, 0.8535], ["O", 0.4895, 0.9112, 0.162], ["Be", 0.8327, 0.8742, 0.2465], ["Ga", 0.8028, 0.1467, 0.7166], ["O", 0.4217, 0.5868, 0.686], ["Ga", 0.4129, 0.0044, 0.2737], ["O", 0.801, 0.6052, 0.6541], ["Ga", 0.1099, 0.6161, 0.4873], ["O", 0.9951, 0.3404, 0.1942], ["Ga", 0.6293, 0.4635, 0.1672], ["O", 0.6163, 0.0441, 0.7961], ["Be", 0.0581, 0.3696, 0.5024], ["Be", 0.974, 0.8511, 0.4515], ["Be", 0.2884, 0.3405, 0.6379], ["O", 0.9463, 0.1325, 0.0028], ["O", 0.5244, 0.7565, 0.3708], ["O", 0.7342, 0.7775, 0.2195], ["O", 0.4781, 0.1397, 0.2211], ["Ga", 0.7886, 0.9711, 0.499], ["O", 0.0178, 0.059, 0.6021], ["O", 0.0813, 0.741, 0.9227], ["O", 0.9936, 0.7144, 0.4276], ["O", 0.3587, 0.2386, 0.5812], ["O", 0.6738, 0.9182, 0.9863], ["Be", 0.5013, 0.9808, 0.7843], ["Ga", 0.8954, 0.5709, 0.3911], ["O", 0.0137, 0.4921, 0.4766], ["Be", 0.1008, 0.0419, 0.722], ["Ga", 0.7771, 0.7579, 0.6094], ["O", 0.455, 0.9123, 0.8898], ["Be", 0.119, 0.6168, 0.962], ["Ga", 0.1296, 0.8001, 0.0711], ["O", 0.8619, 0.9118, 0.371], ["Ga", 0.4243, 0.771, 0.1216], ["O", 0.8083, 0.2748, 0.2833], ["Ga", 0.9859, 0.0246, 0.1144], ["O", 0.0985, 0.9147, 0.4372], ["O", 0.6651, 0.8739, 0.5465], ["O", 0.3446, 0.0541, 0.0436], ["O", 0.8478, 0.0008, 0.7604], ["O", 0.9947, 0.326, 0.8834], ["O", 0.4397, 0.977, 0.6683], ["O", 0.1966, 0.1131, 0.4388], ["O", 0.7866, 0.4771, 0.1804], ["O", 0.2164, 0.239, 0.2777], ["Be", 0.1483, 0.9028, 0.3142], ["Be", 0.5327, 0.2063, 0.1128], ["Be", 0.8851, 0.4038, 0.9393], ["O", 0.7469, 0.7819, 0.7741], ["Ga", 0.9594, 0.2298, 0.3112], ["Ga", 0.5146, 0.2586, 0.3163], ["O", 0.5796, 0.5565, 0.2913], ["Ga", 0.3056, 0.8786, 0.666], ["O", 0.897, 0.8648, 0.5791], ["O", 0.1668, 0.5001, 0.9048], ["O", 0.9682, 0.5031, 0.9967], ["O", 0.5705, 0.1387, 0.0058], ["O", 0.1595, 0.2314, 0.0187], ["Be", 0.3625, 0.5148, 0.7786], ["Ga", 0.3494, 0.1104, 0.6643], ["Be", 0.7502, 0.3464, 0.384], ["Ga", 0.2672, 0.2589, 0.4394]]}, "structure_after_r2scan": {"lattice_angstrom": [[11.639, 0.059, 0.069], [0.059, 11.735, -0.194], [0.069, -0.194, 11.299]], "sites_fractional": [["O", 0.5666, 0.3191, 0.1775], ["O", 0.1229, 0.9601, 0.048], ["O", 0.2206, 0.0129, 0.6393], ["Ga", 0.7272, 0.9294, 0.8358], ["O", 0.3999, 0.3479, 0.3936], ["Be", 0.9467, 0.1704, 0.5638], ["Be", 0.1277, 0.0239, 0.5154], ["O", 0.3787, 0.311, 0.9702], ["O", 0.9174, 0.243, 0.6822], ["O", 0.8815, 0.9141, 0.1257], ["O", 0.797, 0.4588, 0.4456], ["Be", 0.8383, 0.2041, 0.9754], ["Be", 0.0513, 0.7003, 0.2943], ["O", 0.0952, 0.1512, 0.8079], ["Be", 0.4234, 0.2913, 0.8308], ["Be", 0.1218, 0.8262, 0.8223], ["O", 0.9909, 0.258, 0.4662], ["Be", 0.4605, 0.6423, 0.3277], ["O", 0.8142, 0.3234, 0.0324], ["Ga", 0.766, 0.6135, 0.817], ["Be", 0.5489, 0.568, 0.6835], ["O", 0.7977, 0.1139, 0.5508], ["Ga", 0.517, 0.4582, 0.4489], ["O", 0.1849, 0.3583, 0.5521], ["O", 0.2596, 0.8323, 0.8077], ["Be", 0.3382, 0.8612, 0.9107], ["O", 0.7641, 0.6671, 0.4534], ["O", 0.0339, 0.1015, 0.25], ["Ga", 0.2983, 0.1738, 0.9601], ["O", 0.6065, 0.5906, 0.803], ["O", 0.1708, 0.6437, 0.0798], ["O", 0.7906, 0.6663, 0.9875], ["Be", 0.7388, 0.5433, 0.5423], ["O", 0.3004, 0.835, 0.0424], ["Ga", 0.5105, 0.8734, 0.4893], ["O", 0.0578, 0.9158, 0.7571], ["O", 0.3693, 0.1603, 0.8116], ["Ga", 0.1477, 0.3159, 0.163], ["Ga", 0.7038, 0.7847, 0.0576], ["Be", 0.0556, 0.4375, 0.9227], ["Ga", 0.6763, 0.365, 0.8996], ["Ga", 0.2429, 0.5838, 0.2055], ["Ga", 0.2932, 0.4402, 0.9821], ["O", 0.2486, 0.4374, 0.1409], ["O", 0.6207, 0.3331, 0.4166], ["Be", 0.0544, 0.1939, 0.94], ["Ga", 0.5148, 0.9898, 0.0214], ["O", 0.4049, 0.5725, 0.43], ["O", 0.3434, 0.3837, 0.7545], ["O", 0.1635, 0.6242, 0.3344], ["O", 0.7512, 0.2003, 0.8679], ["O", 0.552, 0.7152, 0.0432], ["O", 0.4557, 0.0008, 0.425], ["Be", 0.0117, 0.2466, 0.7713], ["O", 0.3828, 0.5523, 0.9148], ["Ga", 0.3449, 0.6425, 0.5622], ["O", 0.603, 0.4698, 0.0105], ["Be", 0.8515, 0.3551, 0.1696], ["O", 0.384, 0.7936, 0.5544], ["Be", 0.2483, 0.977, 0.0983], ["Ga", 0.6678, 0.6964, 0.3327], ["Ga", 0.5312, 0.5907, 0.9447], ["O", 0.9468, 0.6258, 0.2399], ["O", 0.6052, 0.5266, 0.5681], ["Ga", 0.876, 0.5852, 0.1013], ["O", 0.2453, 0.9865, 0.2469], ["O", 0.561, 0.2837, 0.8279], ["Be", 0.6126, 0.1608, 0.8735], ["O", 0.1974, 0.6556, 0.6093], ["O", 0.094, 0.8108, 0.23], ["O", 0.3821, 0.6583, 0.2151], ["Be", 0.9507, 0.9465, 0.6836], ["Be", 0.1663, 0.1115, 0.3024], ["O", 0.7938, 0.4547, 0.8493], ["O", 0.4874, 0.9148, 0.1653], ["Be", 0.8386, 0.8711, 0.2412], ["Ga", 0.8015, 0.1426, 0.7178], ["O", 0.4184, 0.5834, 0.6879], ["Ga", 0.4065, 0.01, 0.2772], ["O", 0.8051, 0.6063, 0.6544], ["Ga", 0.1094, 0.6168, 0.4892], ["O", 0.9963, 0.3438, 0.2004], ["Ga", 0.6325, 0.4581, 0.1688], ["O", 0.6165, 0.042, 0.794], ["Be", 0.0578, 0.37, 0.5047], ["Be", 0.9754, 0.8494, 0.453], ["Be", 0.2874, 0.3358, 0.6407], ["O", 0.9462, 0.1353, 0.0022], ["O", 0.5268, 0.7588, 0.3666], ["O", 0.7398, 0.7755, 0.216], ["O", 0.4763, 0.1416, 0.2279], ["Ga", 0.7882, 0.9662, 0.4989], ["O", 0.0165, 0.0574, 0.6022], ["O", 0.0858, 0.7382, 0.9152], ["O", 0.9935, 0.7133, 0.4322], ["O", 0.3552, 0.2333, 0.5787], ["O", 0.6719, 0.9189, 0.9902], ["Be", 0.5024, 0.9797, 0.7818], ["Ga", 0.8981, 0.5686, 0.3896], ["O", 0.0192, 0.4912, 0.4715], ["Be", 0.1009, 0.041, 0.7216], ["Ga", 0.7781, 0.7577, 0.6101], ["O", 0.4573, 0.912, 0.8877], ["Be", 0.1342, 0.6197, 0.9518], ["Ga", 0.1296, 0.7999, 0.0679], ["O", 0.8672, 0.9076, 0.3692], ["Ga", 0.4243, 0.7754, 0.1247], ["O", 0.8081, 0.2782, 0.2823], ["Ga", 0.9857, 0.0239, 0.1079], ["O", 0.0991, 0.9116, 0.4384], ["O", 0.6644, 0.8732, 0.5439], ["O", 0.3424, 0.0537, 0.0439], ["O", 0.8477, 0.0014, 0.7661], ["O", 0.9971, 0.326, 0.8836], ["O", 0.4397, 0.9745, 0.6648], ["O", 0.1919, 0.1133, 0.4383], ["O", 0.7877, 0.4811, 0.1852], ["O", 0.2166, 0.2364, 0.277], ["Be", 0.1474, 0.902, 0.3123], ["Be", 0.5305, 0.2057, 0.1165], ["Be", 0.884, 0.4028, 0.9378], ["O", 0.7414, 0.7829, 0.7744], ["Ga", 0.957, 0.2311, 0.3107], ["Ga", 0.5145, 0.2623, 0.323], ["O", 0.581, 0.5582, 0.2917], ["Ga", 0.3045, 0.8804, 0.6639], ["O", 0.8952, 0.865, 0.5814], ["O", 0.167, 0.4966, 0.8997], ["O", 0.9633, 0.5024, 0.9945], ["O", 0.5663, 0.1366, 0.0065], ["O", 0.1592, 0.2313, 0.0204], ["Be", 0.3637, 0.5105, 0.7811], ["Ga", 0.3496, 0.1067, 0.6582], ["Be", 0.7505, 0.35, 0.387], ["Ga", 0.2651, 0.2571, 0.4388]]}, "run_times": ["r²SCAN and HSE06 on the channel's crystal in our DFT code (8 atoms): 28 s on 16 vCPUs (AMD EPYC).", "melt, quench and vibrations of the glass with PET-MAD, 6 runs (135 atoms): 3,420 to 3,479 s each on 4 vCPUs (AMD EPYC).", "r²SCAN relaxation of the glass in our DFT code, 6 runs (135 atoms): 154 to 451 s each on 16 vCPUs (AMD EPYC).", "levels of the glass in our DFT code, once with HSE06 and twice with dielectric-dependent PBE0, 6 runs (135 atoms): 289 to 646 s each on 16 vCPUs (AMD EPYC, Intel Xeon).", "melt and quench of the insulator on the channel with PET-MAD, 10 runs (289 atoms): 1,224 to 2,544 s each on 16 vCPUs (AMD EPYC).", "r²SCAN relaxation of the stack in our DFT code, 10 runs (289 atoms): 226 to 557 s each on 16 vCPUs (AMD EPYC, Intel Xeon)."]}